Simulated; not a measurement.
{"material": "TaSi₂ on InGaP₂(110)", "family": "semiconductors under one contact", "design": {"semiconductor": "InGaP2", "face": "(110)", "contact": "TaSi2"}, "name": "TaSi₂ on InGaP₂(110)", "semiconductor": "InGaP2", "semiconductor_face": "(110)", "contact": "TaSi2", "contact_structure": "CrSi₂ type", "contact_space_group": "P6_222", "spin": "none, so any magnetic order is left out", "terminating_element": null, "segregated_element": null, "method": "Periodic cells of alternating semiconductor and contact, each with two interfaces and its own orientation of the contact, which takes the strain. The learned potential PET-MAD chose each cell's endings and arrangement. Our DFT code then relaxed all but the semiconductor's middle in r²SCAN (PAW, 480 eV). A barrier joins r²SCAN's Fermi level to the bulk's HSE06 band edges through the electrostatic potential in that middle, with spin–orbit coupling in the valence edge. It and the interface energy are means of the cell's two interfaces. The interface energy is against the bulk semiconductor and the strained contact, whose strain energy is the learned potential's, at the chemical potentials given, which are in the middle of any range that is left free, and against the pure element for any added atoms. That with no reservoir has each cell at the potentials that favour it least, of those that the two crystals allow with the difference between the two mixed elements held as given. A relaxation has settled once its forces are under 0.12 eV/Å and the next step promises under 0.03 eV, or once they are under 0.35 eV/Å and two steps have gained under 0.03 eV.", "check_against_measurements": {"summary": "The calculated electron barriers were compared with 84 published values, for cleanly laid metals and a few silicides on 16 semiconductors, and their difference between two semiconductors under one contact was 0.42 eV off (root mean square), or 0.38 eV without two partly finished cases. Diamond, SiC, GaN and ZnO were then set aside, as their barriers had been 0.6 to 1.2 eV off in separate checks of changing the contact, and on the other eleven it was 0.30 eV off, against 0.58 eV for predicting none, with barriers that were 0.16 eV too low on average, and nearly 0.4 eV on ZnS, ZnTe and CdTe. The difference between two contacts on one III–V crystal was worse than predicting none, and so was that between two nitrides or other such compounds on Si or Ge. On Ge, counting a later comparison, six of the seven contacts that were calculated under 0.35 eV measure 0.49 to 0.60. The ordered alloys, InAs, GaSb, AlSb, AlP, BP, BAs, BeTe, CdSe, the polar faces of CdS, compound contacts on any of these but Si and Ge, hole barriers, interface energies and the effect of changing the face are unchecked.", "properties": {"electron barrier": {"bar": "missed, with an error in a change of 0.42 eV, against a bar of 0.40 and 1.50 for predicting no change, once two partly finished cases are counted", "least_change_taken_as_resolved": "0.45 eV"}}, "failed": {"a barrier's change between two contacts on one III–V crystal": "an error in a change of 0.22 eV, against a bar of 0.40 and 0.17 for predicting no change", "a barrier's change between two nitrides or other such compounds on Si or Ge": "an error in a change of 0.36 eV, against a bar of 0.40 and 0.26 for predicting no change"}}, "notes": ["with one cell, the barrier is that of the arrangement found, and another search could give a different one", "every interface is clean and at 0 K; the search lets the outer 3 to 4 Å of each crystal mix, which for a reactive metal can take up most or all of the contact, as that may be only 11 Å thick", "the search is short and can miss the lowest arrangement, and the barriers have no image lowering or band bending", "the k-mesh is shifted to leave out the zone's centre, so states at a band's very edge aren't sampled; a negative barrier means that the Fermi level lies in the band, and its size is rough", "VASP supplied the band edges' small steps from the k-mesh to the true extrema, and the spin–orbit shift", "the two mixed elements' chemical potentials differ as the energies of formation of InP and GaP do, or as nearly as the contact allows", "InGaP₂ is an ordered crystal, which stands for the alloy with equal parts"], "electron_barrier_eV": 0.86, "hole_barrier_eV": 0.88, "hse06_band_gap_eV": 1.73, "interface_energy_J_per_m2": 1.46, "interface_energy_with_no_reservoir_J_per_m2": 1.73, "values_are": "means over the cells", "cells_without_a_result": 0, "barrier_standard_error_eV": 0.14, "barrier_standard_error_is": "from the 0.14 eV by which such a contact's cells usually scatter", "chemical_potentials_against_the_elements_eV": {"In": -0.35, "Ga": -0.64, "P": -0.35, "Ta": -0.69, "Si": -0.35}, "cells": [{"contact_face": "(10-10)", "contact_strains_percent": [0.1, -2.8], "area_angstrom2": 91.5, "formula": "Ga28In29P56Si58Ta33", "electron_barrier_eV": 0.86, "hole_barrier_eV": 0.88, "interface_energy_J_per_m2": 1.46, "rough_electron_barriers_at_the_semiconductors_upper_and_lower_faces_from_the_field_in_its_middle_eV": [0.91, 0.8], "k_mesh": [4, 2, 1], "largest_force_eV_per_angstrom": 0.081, "relaxation_settled": true, "thickest_mixed_layer_angstrom": 0.0, "contact_atoms": 91, "contact_atoms_over_3.6_angstrom_from_the_semiconductors": 58, "structure_from_the_learned_potential": {"lattice_angstrom": [[8.004, 0.0, 0.0], [0.0, 11.427, 0.0], [-0.636, 0.803, 42.691]], "species": ["Ta", "Ta", "Ta", "Si", "Si", "Si", "Si", "Si", "Si", "Si", "Si", "Si", "Ta", "Ta", "Ta", "Ta", "Ta", "Ta", "Si", "Si", "Ga", "P", "P", "Ga", "In", "P", "P", "Ga", "Ga", "In", "In", "In", "P", "P", "P", "In", "P", "P", "P", "Ga", "Ga", "P", "P", "Ga", "Ga", "In", "In", "In", "In", "P", "P", "P", "P", "Ga", "P", "Ga", "P", "Ga", "P", "Ga", "P", "P", "In", "P", "In", "P", "In", "P", "In", "Ga", "P", "Ga", "P", "Ga", "P", "Ga", "P", "P", "In", "P", "In", "P", "In", "P", "In", "Ga", "P", "Ga", "P", "Ga", "P", "Ga", "P", "P", "In", "P", "In", "P", "In", "P", "In", "Ga", "P", "Ga", "P", "Ga", "P", "Ga", "P", "P", "P", "P", "In", "In", "P", "In", "In", "Ga", "Ga", "P", "P", "P", "Ga", "P", "Ga", "P", "P", "In", "In", "In", "In", "P", "P", "Si", "Si", "Ta", "Ta", "Ta", "Ta", "Ta", "Ta", "Si", "Si", "Si", "Si", "Si", "Si", "Si", "Si", "Si", "Ta", "Ta", "Ta", "Si", "Si", "Si", "Si", "Si", "Si", "Si", "Si", "Si", "Ta", "Ta", "Ta", "Ta", "Ta", "Ta", "Si", "Si", "Si", "Si", "Si", "Si", "Si", "Si", "Si", "Ta", "Ta", "Ta", "Si", "Si", "Si", "Si", "Si", "Si", "Si", "Si", "Si", "Ta", "Ta", "Ta", "Ta", "Ta", "Ta", "Si", "Si", "Si", "Si", "Si", "Si", "Si", "Si", "Si"], "cartesian_positions_angstrom": [[5.133, 0.825, -18.229], [2.475, 4.622, -18.207], [7.784, 8.426, -18.191], [1.402, 2.349, -17.642], [6.214, 3.087, -17.636], [4.049, 10.017, -17.534], [6.733, 6.182, -17.472], [0.865, 10.678, -17.481], [3.533, 6.849, -17.437], [3.842, 2.72, -16.957], [1.118, 6.502, -16.876], [6.44, 10.392, -16.803], [5.278, 8.129, -16.159], [2.672, 0.547, -16.178], [7.618, 1.277, -16.165], [8.016, 4.147, -16.159], [4.997, 4.911, -16.107], [2.292, 8.772, -16.098], [2.528, 4.34, -15.51], [5.149, 0.899, -15.467], [7.746, 8.568, -15.392], [6.076, 2.979, -14.74], [1.604, 2.322, -14.67], [4.033, 10.21, -14.479], [0.794, 10.824, -14.23], [5.955, 6.774, -14.165], [2.03, 7.307, -13.962], [0.178, 5.721, -13.937], [3.752, 5.731, -13.71], [6.012, 3.074, -12.15], [1.86, 2.865, -12.111], [6.0, 8.41, -12.038], [4.084, 10.054, -12.054], [0.025, 9.983, -11.925], [0.016, 4.554, -11.869], [2.091, 8.529, -11.775], [3.882, 4.378, -11.816], [6.037, 1.37, -10.197], [2.001, 1.265, -10.142], [4.062, 11.456, -10.117], [7.989, 11.418, -10.041], [5.991, 6.977, -9.952], [2.02, 6.983, -9.832], [0.007, 5.724, -9.853], [3.987, 5.674, -9.849], [2.008, 2.794, -8.06], [6.017, 2.798, -8.056], [5.988, 8.592, -8.0], [2.012, 8.646, -7.947], [4.02, 10.187, -8.054], [7.985, 10.154, -8.014], [0.009, 4.348, -7.95], [4.014, 4.332, -7.935], [8.004, 0.0, -6.003], [6.003, 7.021, -6.003], [8.004, 5.714, -6.003], [6.003, 1.308, -6.003], [4.002, 0.0, -6.003], [2.001, 7.021, -6.003], [4.002, 5.714, -6.003], [2.001, 1.308, -6.003], [8.004, 10.119, -4.002], [6.003, 8.57, -4.002], [8.004, 4.406, -4.002], [6.003, 2.857, -4.002], [4.002, 10.119, -4.002], [2.001, 8.57, -4.002], [4.002, 4.406, -4.002], [2.001, 2.857, -4.002], [8.004, 0.0, -2.001], [6.003, 7.021, -2.001], [8.004, 5.714, -2.001], [6.003, 1.308, -2.001], [4.002, 0.0, -2.001], [2.001, 7.021, -2.001], [4.002, 5.714, -2.001], [2.001, 1.308, -2.001], [8.004, 10.119, 0.0], [6.003, 8.57, 0.0], [8.004, 4.406, 0.0], [6.003, 2.857, 0.0], [4.002, 10.119, 0.0], [2.001, 8.57, 0.0], [4.002, 4.406, 0.0], [2.001, 2.857, 0.0], [8.004, 0.0, 2.001], [6.003, 7.021, 2.001], [8.004, 5.714, 2.001], [6.003, 1.308, 2.001], [4.002, 0.0, 2.001], [2.001, 7.021, 2.001], [4.002, 5.714, 2.001], [2.001, 1.308, 2.001], [8.004, 10.119, 4.002], [6.003, 8.57, 4.002], [8.004, 4.406, 4.002], [6.003, 2.857, 4.002], [4.002, 10.119, 4.002], [2.001, 8.57, 4.002], [4.002, 4.406, 4.002], [2.001, 2.857, 4.002], [8.004, 0.0, 6.003], [6.003, 7.021, 6.003], [8.004, 5.714, 6.003], [6.003, 1.308, 6.003], [4.002, 0.0, 6.003], [2.001, 7.021, 6.003], [4.002, 5.714, 6.003], [2.001, 1.308, 6.003], [0.028, 10.055, 7.907], [4.012, 10.077, 7.934], [7.967, 4.423, 8.067], [6.013, 8.568, 7.958], [2.007, 2.932, 8.004], [3.997, 4.487, 8.124], [5.967, 2.893, 8.019], [2.014, 8.518, 8.01], [0.061, 11.374, 9.82], [4.035, 11.372, 9.894], [2.061, 1.258, 9.899], [6.069, 1.254, 9.956], [5.963, 7.132, 9.998], [7.834, 5.713, 10.117], [1.858, 6.962, 10.006], [3.972, 5.886, 10.171], [3.873, 10.062, 11.859], [7.928, 10.323, 11.954], [1.744, 8.573, 11.941], [5.976, 8.667, 12.072], [6.843, 1.937, 12.286], [2.066, 1.643, 12.385], [7.532, 5.114, 12.601], [4.136, 5.556, 12.668], [1.853, 5.362, 13.501], [4.493, 1.72, 13.609], [3.346, 10.924, 14.139], [5.624, 3.94, 14.175], [0.342, 11.47, 14.187], [5.985, 6.806, 14.195], [0.613, 3.265, 14.242], [3.043, 7.518, 14.235], [0.465, 7.379, 14.822], [5.855, 11.158, 14.852], [3.132, 3.504, 14.926], [4.782, 8.964, 15.377], [1.631, 9.489, 15.436], [6.955, 1.876, 15.563], [2.015, 1.383, 15.575], [7.359, 5.156, 15.662], [4.291, 5.658, 15.672], [7.179, 9.247, 16.239], [1.825, 5.442, 16.251], [4.486, 1.612, 16.273], [0.254, 11.499, 16.884], [2.929, 7.719, 16.85], [5.58, 3.861, 16.91], [3.418, 10.757, 16.85], [6.075, 6.992, 16.884], [0.731, 3.171, 16.902], [3.155, 3.526, 17.543], [5.827, 11.134, 17.503], [0.506, 7.338, 17.507], [2.04, 1.291, 18.305], [4.71, 8.914, 18.291], [7.373, 5.112, 18.318], [6.947, 1.928, 18.313], [1.618, 9.563, 18.28], [4.284, 5.75, 18.321], [4.49, 1.609, 19.058], [7.163, 9.237, 19.038], [1.825, 5.434, 19.055], [0.684, 3.248, 19.708], [3.354, 10.858, 19.71], [6.024, 7.066, 19.714], [0.3, 11.406, 19.718], [2.969, 7.612, 19.713], [5.637, 3.791, 19.715], [3.16, 3.524, 20.364], [5.828, 11.136, 20.368], [0.494, 7.338, 20.364], [6.916, 1.967, 21.008], [1.58, 9.59, 21.01], [4.249, 5.791, 21.015], [2.072, 1.258, 21.008], [4.74, 8.882, 21.01], [7.413, 5.083, 21.011], [1.83, 5.435, 21.684], [4.499, 1.616, 21.678], [7.164, 9.235, 21.694], [0.707, 3.2, 22.402], [3.368, 10.815, 22.426], [6.044, 7.019, 22.44], [5.621, 3.852, 22.407], [0.276, 11.45, 22.435], [2.95, 7.655, 22.436], [3.162, 3.526, 23.176], [5.822, 11.13, 23.219], [0.497, 7.338, 23.226], [7.362, 5.165, 23.831], [2.02, 1.332, 23.822], [4.669, 8.959, 23.866], [6.976, 1.876, 23.831], [1.635, 9.507, 23.872], [4.311, 5.72, 23.854]]}, "structure_relaxed_in_r2scan": {"lattice_angstrom": [[8.004, 0.0, 0.0], [0.0, 11.427, 0.0], [-0.618, 0.812, 42.756]], "species": ["Ta", "Ta", "Ta", "Si", "Si", "Si", "Si", "Si", "Si", "Si", "Si", "Si", "Ta", "Ta", "Ta", "Ta", "Ta", "Ta", "Si", "Si", "Ga", "P", "P", "Ga", "In", "P", "P", "Ga", "Ga", "In", "In", "In", "P", "P", "P", "In", "P", "P", "P", "Ga", "Ga", "P", "P", "Ga", "Ga", "In", "In", "In", "In", "P", "P", "P", "P", "Ga", "P", "Ga", "P", "Ga", "P", "Ga", "P", "P", "In", "P", "In", "P", "In", "P", "In", "Ga", "P", "Ga", "P", "Ga", "P", "Ga", "P", "P", "In", "P", "In", "P", "In", "P", "In", "Ga", "P", "Ga", "P", "Ga", "P", "Ga", "P", "P", "In", "P", "In", "P", "In", "P", "In", "Ga", "P", "Ga", "P", "Ga", "P", "Ga", "P", "P", "P", "P", "In", "In", "P", "In", "In", "Ga", "Ga", "P", "P", "P", "Ga", "P", "Ga", "P", "P", "In", "In", "In", "In", "P", "P", "Si", "Si", "Ta", "Ta", "Ta", "Ta", "Ta", "Ta", "Si", "Si", "Si", "Si", "Si", "Si", "Si", "Si", "Si", "Ta", "Ta", "Ta", "Si", "Si", "Si", "Si", "Si", "Si", "Si", "Si", "Si", "Ta", "Ta", "Ta", "Ta", "Ta", "Ta", "Si", "Si", "Si", "Si", "Si", "Si", "Si", "Si", "Si", "Ta", "Ta", "Ta", "Si", "Si", "Si", "Si", "Si", "Si", "Si", "Si", "Si", "Ta", "Ta", "Ta", "Ta", "Ta", "Ta", "Si", "Si", "Si", "Si", "Si", "Si", "Si", "Si", "Si"], "cartesian_positions_angstrom": [[5.138, 0.825, -18.244], [2.465, 4.638, -18.258], [7.78, 8.423, -18.219], [1.418, 2.356, -17.636], [6.208, 3.087, -17.608], [4.042, 10.008, -17.535], [6.751, 6.172, -17.49], [0.846, 10.683, -17.479], [3.506, 6.868, -17.421], [3.837, 2.721, -16.948], [1.116, 6.511, -16.901], [6.423, 10.401, -16.826], [5.29, 8.129, -16.162], [2.657, 0.512, -16.191], [7.651, 1.283, -16.156], [8.037, 4.154, -16.168], [5.0, 4.957, -16.102], [2.265, 8.8, -16.106], [2.547, 4.366, -15.547], [5.137, 0.936, -15.474], [7.719, 8.609, -15.396], [6.085, 2.984, -14.743], [1.622, 2.359, -14.715], [4.003, 10.204, -14.451], [0.728, 10.852, -14.196], [5.912, 6.758, -14.159], [1.994, 7.318, -13.957], [0.183, 5.681, -13.936], [3.713, 5.727, -13.686], [6.011, 3.034, -12.16], [1.866, 2.86, -12.149], [6.007, 8.382, -12.033], [4.116, 10.053, -12.054], [0.022, 9.976, -11.916], [0.008, 4.534, -11.865], [2.103, 8.556, -11.786], [3.888, 4.364, -11.808], [6.03, 1.366, -10.184], [1.994, 1.265, -10.163], [4.055, 11.453, -10.113], [7.98, 11.412, -10.037], [5.993, 6.96, -9.947], [2.026, 6.986, -9.852], [0.018, 5.719, -9.858], [3.987, 5.666, -9.851], [2.006, 2.785, -8.075], [6.018, 2.801, -8.06], [5.984, 8.592, -8.006], [2.013, 8.636, -7.958], [4.014, 10.182, -8.052], [7.987, 10.146, -8.007], [0.014, 4.347, -7.948], [4.009, 4.327, -7.93], [8.004, 0.0, -6.003], [6.003, 7.021, -6.003], [8.004, 5.714, -6.003], [6.003, 1.308, -6.003], [4.002, 0.0, -6.003], [2.001, 7.021, -6.003], [4.002, 5.714, -6.003], [2.001, 1.308, -6.003], [8.004, 10.119, -4.002], [6.003, 8.57, -4.002], [8.004, 4.406, -4.002], [6.003, 2.857, -4.002], [4.002, 10.119, -4.002], [2.001, 8.57, -4.002], [4.002, 4.406, -4.002], [2.001, 2.857, -4.002], [8.004, 0.0, -2.001], [6.003, 7.021, -2.001], [8.004, 5.714, -2.001], [6.003, 1.308, -2.001], [4.002, 0.0, -2.001], [2.001, 7.021, -2.001], [4.002, 5.714, -2.001], [2.001, 1.308, -2.001], [8.004, 10.119, 0.0], [6.003, 8.57, 0.0], [8.004, 4.406, 0.0], [6.003, 2.857, 0.0], [4.002, 10.119, 0.0], [2.001, 8.57, 0.0], [4.002, 4.406, 0.0], [2.001, 2.857, 0.0], [8.004, 0.0, 2.001], [6.003, 7.021, 2.001], [8.004, 5.714, 2.001], [6.003, 1.308, 2.001], [4.002, 0.0, 2.001], [2.001, 7.021, 2.001], [4.002, 5.714, 2.001], [2.001, 1.308, 2.001], [8.004, 10.119, 4.002], [6.003, 8.57, 4.002], [8.004, 4.406, 4.002], [6.003, 2.857, 4.002], [4.002, 10.119, 4.002], [2.001, 8.57, 4.002], [4.002, 4.406, 4.002], [2.001, 2.857, 4.002], [8.004, 0.0, 6.003], [6.003, 7.021, 6.003], [8.004, 5.714, 6.003], [6.003, 1.308, 6.003], [4.002, 0.0, 6.003], [2.001, 7.021, 6.003], [4.002, 5.714, 6.003], [2.001, 1.308, 6.003], [0.026, 10.058, 7.915], [4.004, 10.069, 7.94], [7.944, 4.396, 8.061], [6.011, 8.574, 7.953], [2.001, 2.93, 8.004], [3.988, 4.478, 8.122], [5.943, 2.867, 8.031], [2.008, 8.519, 8.008], [0.052, 11.374, 9.838], [3.987, 11.322, 9.929], [2.051, 1.256, 9.902], [6.04, 1.223, 9.981], [5.947, 7.131, 9.97], [7.815, 5.692, 10.105], [1.839, 6.938, 9.967], [3.96, 5.87, 10.178], [3.75, 9.968, 11.913], [7.884, 10.333, 11.965], [1.588, 8.485, 11.928], [5.945, 8.658, 12.032], [6.84, 2.012, 12.246], [2.094, 1.674, 12.37], [7.529, 5.186, 12.604], [4.144, 5.516, 12.657], [1.888, 5.373, 13.441], [4.521, 1.719, 13.592], [3.355, 10.959, 14.166], [5.672, 3.936, 14.167], [0.398, 11.513, 14.181], [5.968, 6.842, 14.158], [0.628, 3.28, 14.242], [3.081, 7.567, 14.186], [0.471, 7.432, 14.767], [5.894, 11.172, 14.845], [3.159, 3.496, 14.87], [4.783, 9.004, 15.39], [1.648, 9.505, 15.424], [6.976, 1.883, 15.548], [2.029, 1.416, 15.587], [7.362, 5.211, 15.615], [4.315, 5.656, 15.623], [7.204, 9.266, 16.225], [1.836, 5.461, 16.175], [4.504, 1.624, 16.28], [0.28, 11.525, 16.878], [2.956, 7.736, 16.818], [5.616, 3.874, 16.878], [3.426, 10.758, 16.833], [6.07, 7.019, 16.854], [0.733, 3.198, 16.892], [3.171, 3.546, 17.541], [5.849, 11.148, 17.522], [0.512, 7.347, 17.49], [2.055, 1.314, 18.317], [4.728, 8.927, 18.295], [7.386, 5.127, 18.323], [6.96, 1.951, 18.328], [1.624, 9.565, 18.295], [4.303, 5.767, 18.307], [4.507, 1.623, 19.063], [7.178, 9.251, 19.051], [1.842, 5.448, 19.05], [0.693, 3.266, 19.731], [3.364, 10.87, 19.726], [6.031, 7.075, 19.738], [0.32, 11.423, 19.735], [2.99, 7.622, 19.726], [5.652, 3.809, 19.734], [3.172, 3.533, 20.385], [5.843, 11.151, 20.388], [0.51, 7.349, 20.373], [6.931, 1.982, 21.044], [1.597, 9.604, 21.043], [4.258, 5.796, 21.039], [2.087, 1.264, 21.038], [4.753, 8.89, 21.035], [7.421, 5.091, 21.041], [1.84, 5.446, 21.696], [4.509, 1.625, 21.712], [7.174, 9.246, 21.712], [0.726, 3.218, 22.452], [3.387, 10.827, 22.472], [6.048, 7.036, 22.475], [5.63, 3.862, 22.457], [0.293, 11.458, 22.474], [2.965, 7.659, 22.469], [3.181, 3.541, 23.204], [5.841, 11.149, 23.247], [0.508, 7.347, 23.238], [7.366, 5.169, 23.892], [2.038, 1.329, 23.896], [4.67, 8.948, 23.941], [7.002, 1.911, 23.902], [1.662, 9.52, 23.935], [4.323, 5.746, 23.922]]}}], "notes_on_the_results": {"notes": ["the search could add or remove atoms at the chemical potentials given, as if from a reservoir, and the interface energy includes what that gained; had the two crystals been their only source, with pure elements left over or the alloy's proportions shifted, the same cells would give 1.73 J/m², or less if those elements reacted in turn"]}, "run_times": ["structure search with the learned potential PET-MAD, 3 runs (141 to 224 atoms): 414 to 931 s each on 16 vCPUs (AMD EPYC, Intel Xeon).", "r²SCAN relaxation in our DFT code (204 atoms): 312 s on 16 vCPUs (AMD EPYC).", "r²SCAN single point in our DFT code (204 atoms): 960 s on 16 vCPUs (AMD EPYC)."]}